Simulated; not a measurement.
{"material": "amorphous SiO₂/largely crystalline HfO₂ with an oxide layer of 75% Mg and 25% Sc", "family": "dipole layers between amorphous silica and largely crystalline hafnia", "design": {"dopant": "Mg", "codopant": "Sc", "share": 25}, "added_cations_1e14_per_cm2": {"Mg": 5.44, "Sc": 1.81}, "method": "Learned potentials made this structure. NEP89 quenched the two films, and PET-MAD relaxed them, and then, with every mass set to 25 u, melted the middle of the stack at 5000 K, held it at 3200 K for 4.5 ps, cooled it to 1400 K in 9 ps and then to 100 K, and relaxed it. r²SCAN at 500 eV (PAW, Γ point, dipole correction) then relaxed it for up to 12 steps, towards 0.12 eV/Å. Atoms tagged 0 stayed where the potentials put them, and those tagged 2 moved as one body. The undoped stacks' and crystalline oxides' values were calculated beforehand in the DFT code, with the same PAW files. A threshold shift is the vacuum step of a blank, which is the same stack with a layer of HfO₂, less this stack's.", "check_against_measurements": "This method missed its check: for six elements, differences between mean shifts were 0.32 V off, where 0.25 was allowed and predicting no change gives 0.44. That supports a large change's direction, and not its size. The other quantities are unchecked. Measured with Sc alone, in other stacks: −0.05 V for a whole film of its oxide, with fixed charge taken out (Adachi et al., ECS Transactions 11(4), 157, 2007).", "limits": "There is no silicon channel, gate metal or fixed charge, and the layer was put at the interface by hand. The potentials have no explicit long-range electrostatics. PET-MAD's energies favour large dipoles more than r²SCAN's do, so it probably exaggerates differences between layers. The slab's free faces can set its gap. The melt's height is fixed by an assumed volume for each oxide, which the added thickness mostly repeats.", "note": "This is one small glass. Its step scatters from glass to glass by 0.6 to 1.2 V, depending on the layer, so only the mean of many is a prediction. A state's shares are as the DFT code divides it among the atoms, and another division would give other shares.", "zero_of_the_shifts": "The blank only adds HfO₂ to HfO₂, which should shift nothing, yet its vacuum step lies 0.26 ± 0.05 V from that of the stack with no layer, for an unknown cause. So the zero of these shifts is unsure by about that much, and those from the blank were mostly more negative than the measured ones.", "threshold_shift_of_all_cells_V": {"mean": -0.385, "standard_error": 0.079, "cells": 128, "mean_from_the_stack_with_no_layer": -0.121}, "r2SCAN": {"vacuum_step_hafnia_less_silica_eV": 0.567, "slab_gap_eV": 4.185, "highest_filled_state_shares": {"Si": 0.0, "O": 0.95, "Hf": 0.05, "Mg": 0.0, "Sc": 0.0}, "lowest_empty_state_shares": {"Si": 0.1, "O": 0.55, "Hf": 0.06, "Mg": 0.15, "Sc": 0.13}, "threshold_shift_V": -0.963, "largest_force_left_eV_per_angstrom": 0.104, "dopants": {"Mg": {"effective_coordination_number": 3.81, "oxygen_bond_angstrom": 2.01, "share_of_its_oxygens_on_Si": 0.62, "share_of_its_oxygens_on_Hf": 0.62}, "Sc": {"effective_coordination_number": 4.7, "oxygen_bond_angstrom": 2.094, "share_of_its_oxygens_on_Si": 0.7, "share_of_its_oxygens_on_Hf": 0.5}}, "Si_O_Si_bridges": 37, "oxygens_on_one_Si": 22, "O_O_bonds": 0}, "structure_from_the_learned_potentials": {"cell_angstrom": [10.5, 10.5, 29.0], "elements": "Si O O Si Si Si Si O O Si Si O Si O O O O O O Si O O Si O O O O Si O Si O Si O O O O O O Si O O O Si O Si O Si Si O Si O Si Si O O Si O O O O O O O Si O Si O O O O O O O O O O Hf O O O O O O Hf Hf O Hf Hf Hf Hf O Hf O O Hf Hf Hf O O O O O O Hf Hf O O O O O O O Hf O O Hf O O O O O Hf O Hf O O O O O O O Hf O Hf O Hf Hf O O O Hf O Hf Hf O Mg Mg Sc O Mg O O O Mg Sc O O Mg O O Mg", "tags": "11100111110010101000110110011010100010101011100001110010100110110111010111121121121111111211121121112122112111212211122121112212122112112111221111111111111111111", "positions_angstrom": [[1.759, 1.195, 13.788], [4.551, 4.169, 10.505], [2.605, 7.015, 12.816], [3.596, 3.694, 6.515], [5.059, 10.08, 8.334], [7.577, 6.665, 16.191], [0.985, 9.329, 15.376], [8.74, 1.334, 11.529], [9.192, 6.941, 16.213], [2.068, 5.539, 12.649], [6.963, 6.134, 8.102], [6.933, 4.547, 8.392], [9.224, 10.375, 11.046], [4.485, 0.013, 5.124], [3.062, 4.285, 12.526], [4.47, 0.942, 7.638], [4.255, 4.123, 14.95], [0.477, 1.61, 7.781], [4.698, 9.013, 7.187], [1.615, 8.083, 6.973], [0.354, 9.408, 16.86], [10.146, 5.768, 9.289], [4.222, 6.594, 6.467], [5.754, 2.313, 9.387], [7.569, 3.567, 10.759], [10.227, 4.294, 7.124], [6.672, 10.283, 8.501], [4.071, 8.557, 10.729], [1.558, 5.1, 14.201], [5.058, 1.201, 6.121], [10.069, 3.523, 10.905], [3.952, 9.093, 5.723], [9.992, 10.438, 9.616], [4.401, 7.62, 5.187], [2.312, 8.982, 5.764], [0.42, 6.954, 6.901], [1.174, 1.656, 17.218], [8.428, 6.353, 7.399], [4.277, 2.968, 9.404], [5.656, 6.439, 7.21], [10.192, 9.654, 12.162], [4.059, 3.789, 8.062], [4.579, 3.877, 12.144], [2.129, 4.297, 16.52], [7.101, 3.188, 9.253], [4.502, 2.638, 5.67], [7.608, 0.792, 7.602], [0.862, 3.185, 7.599], [8.03, 2.126, 8.473], [9.514, 8.628, 13.26], [4.024, 7.142, 10.088], [0.481, 4.596, 10.144], [9.959, 5.845, 7.64], [2.048, 3.235, 6.498], [7.908, 9.408, 11.03], [10.395, 0.1, 8.035], [6.946, 6.783, 9.603], [1.39, 3.783, 9.025], [3.802, 5.15, 5.866], [4.448, 9.834, 9.778], [2.821, 9.287, 11.505], [8.996, 0.065, 7.173], [8.626, 3.314, 13.249], [2.643, 4.026, 15.036], [0.916, 9.347, 7.774], [8.772, 2.946, 11.695], [3.178, 1.955, 9.899], [8.944, 7.319, 12.552], [6.688, 1.162, 6.286], [1.15, 5.461, 11.33], [2.917, 7.122, 7.382], [0.17, 8.268, 14.398], [3.482, 7.797, 20.329], [1.402, 3.64, 19.365], [2.312, 2.482, 14.607], [6.747, 0.241, 23.876], [7.347, 10.32, 15.641], [6.635, 1.722, 14.943], [8.677, 6.018, 22.236], [7.309, 6.26, 17.778], [2.549, 8.888, 15.257], [9.941, 3.977, 21.494], [7.226, 5.44, 15.178], [8.198, 3.185, 15.238], [9.982, 7.418, 18.081], [9.874, 5.448, 18.827], [0.602, 3.564, 17.564], [5.656, 6.276, 19.099], [0.235, 2.334, 20.563], [5.275, 5.818, 22.745], [9.122, 7.545, 20.058], [5.557, 2.22, 20.881], [6.55, 8.269, 19.738], [3.588, 9.409, 22.704], [7.007, 10.059, 18.986], [10.331, 5.908, 20.919], [7.614, 7.596, 21.53], [3.882, 0.271, 19.874], [8.262, 9.498, 13.968], [3.173, 9.361, 17.665], [6.659, 4.819, 23.719], [4.064, 2.723, 19.364], [0.379, 7.519, 22.0], [5.507, 9.86, 22.685], [2.904, 0.77, 18.219], [9.035, 10.302, 19.434], [7.421, 2.684, 21.786], [6.239, 6.103, 21.018], [6.439, 1.587, 18.979], [3.69, 5.551, 19.121], [1.999, 2.481, 21.62], [0.911, 8.207, 19.335], [2.751, 0.553, 21.448], [6.073, 7.888, 22.856], [0.772, 0.294, 14.679], [4.731, 8.694, 16.254], [4.561, 7.38, 14.651], [6.393, 0.273, 21.068], [4.633, 4.105, 21.722], [5.406, 9.977, 14.526], [3.521, 6.549, 23.248], [3.007, 4.192, 20.497], [1.19, 6.741, 17.239], [9.88, 0.601, 17.707], [8.556, 9.275, 22.147], [9.9, 0.809, 21.591], [9.799, 4.159, 16.089], [8.912, 2.405, 23.825], [4.147, 1.695, 16.747], [1.848, 5.644, 21.213], [4.468, 1.295, 22.272], [2.712, 7.482, 18.529], [7.154, 3.442, 16.92], [8.189, 0.934, 22.706], [6.771, 8.043, 15.872], [10.232, 9.301, 20.896], [8.314, 4.06, 22.921], [9.596, 2.512, 18.694], [1.271, 0.721, 19.591], [5.142, 8.545, 12.018], [2.471, 7.677, 22.003], [1.466, 9.608, 21.752], [5.498, 2.845, 17.809], [3.545, 8.628, 13.461], [4.706, 2.31, 12.55], [6.731, 9.409, 12.678], [5.422, 5.993, 10.675], [3.04, 0.864, 11.459], [5.569, 5.096, 12.526], [0.291, 5.954, 15.544], [6.209, 4.308, 19.12], [5.892, 10.106, 17.208], [4.61, 7.239, 17.57], [8.362, 7.49, 10.729], [4.683, 1.594, 14.594], [8.876, 1.343, 16.063], [1.381, 1.531, 12.282], [8.127, 4.412, 18.355], [8.322, 9.686, 17.312], [3.187, 0.342, 13.595], [5.437, 5.641, 14.4]]}, "structure_after_r2SCAN": {"cell_angstrom": [10.5, 10.5, 29.0], "elements": "Si O O Si Si Si Si O O Si Si O Si O O O O O O Si O O Si O O O O Si O Si O Si O O O O O O Si O O O Si O Si O Si Si O Si O Si Si O O Si O O O O O O O Si O Si O O O O O O O O O O Hf O O O O O O Hf Hf O Hf Hf Hf Hf O Hf O O Hf Hf Hf O O O O O O Hf Hf O O O O O O O Hf O O Hf O O O O O Hf O Hf O O O O O O O Hf O Hf O Hf Hf O O O Hf O Hf Hf O Mg Mg Sc O Mg O O O Mg Sc O O Mg O O Mg", "tags": "11100111110010101000110110011010100010101011100001110010100110110111010111121121121111111211121121112122112111212211122121112212122112112111221111111111111111111", "positions_angstrom": [[1.754, 1.208, 13.802], [4.56, 4.185, 10.502], [2.607, 7.021, 12.809], [3.596, 3.694, 6.515], [5.059, 10.08, 8.334], [7.572, 6.683, 16.203], [0.97, 9.34, 15.384], [8.766, 1.352, 11.544], [9.186, 6.958, 16.218], [2.059, 5.548, 12.65], [6.963, 6.134, 8.102], [6.933, 4.547, 8.392], [9.224, 10.391, 11.053], [4.485, 0.013, 5.124], [3.044, 4.295, 12.492], [4.47, 0.942, 7.638], [4.24, 4.129, 14.929], [0.477, 1.61, 7.781], [4.698, 9.013, 7.187], [1.615, 8.083, 6.973], [0.345, 9.418, 16.864], [10.156, 5.771, 9.279], [4.222, 6.594, 6.467], [5.754, 2.32, 9.388], [7.573, 3.564, 10.761], [10.227, 4.294, 7.124], [6.672, 10.283, 8.501], [4.087, 8.575, 10.745], [1.558, 5.11, 14.2], [5.058, 1.201, 6.121], [10.067, 3.534, 10.901], [3.952, 9.093, 5.723], [9.984, 10.435, 9.611], [4.401, 7.62, 5.187], [2.312, 8.982, 5.764], [0.42, 6.954, 6.901], [1.167, 1.671, 17.228], [8.428, 6.353, 7.399], [4.281, 2.981, 9.415], [5.656, 6.439, 7.21], [10.186, 9.643, 12.15], [4.059, 3.789, 8.062], [4.568, 3.891, 12.147], [2.119, 4.31, 16.529], [7.103, 3.19, 9.259], [4.502, 2.638, 5.67], [7.608, 0.792, 7.602], [0.862, 3.185, 7.599], [8.03, 2.126, 8.473], [9.499, 8.643, 13.271], [4.008, 7.163, 10.092], [0.482, 4.601, 10.145], [9.959, 5.845, 7.64], [2.048, 3.235, 6.498], [7.888, 9.451, 11.038], [10.395, 0.1, 8.035], [6.941, 6.79, 9.598], [1.39, 3.783, 9.025], [3.802, 5.15, 5.866], [4.455, 9.846, 9.778], [2.854, 9.316, 11.53], [8.996, 0.065, 7.173], [8.632, 3.341, 13.255], [2.631, 4.037, 15.047], [0.916, 9.347, 7.774], [8.779, 2.963, 11.709], [3.181, 1.969, 9.904], [8.901, 7.34, 12.567], [6.688, 1.162, 6.286], [1.142, 5.478, 11.324], [2.917, 7.122, 7.382], [0.159, 8.286, 14.398], [3.483, 7.792, 20.332], [1.404, 3.65, 19.381], [2.28, 2.505, 14.612], [6.75, 0.242, 23.886], [7.346, 10.336, 15.661], [6.63, 1.742, 14.923], [8.68, 6.019, 22.246], [7.304, 6.27, 17.784], [2.532, 8.897, 15.258], [9.944, 3.978, 21.505], [7.214, 5.457, 15.191], [8.194, 3.191, 15.258], [9.968, 7.423, 18.094], [9.873, 5.435, 18.83], [0.595, 3.576, 17.592], [5.644, 6.286, 19.117], [0.236, 2.341, 20.587], [5.278, 5.819, 22.756], [9.122, 7.535, 20.068], [5.561, 2.233, 20.905], [6.55, 8.279, 19.747], [3.591, 9.41, 22.714], [7.003, 10.069, 19.012], [10.333, 5.909, 20.937], [7.617, 7.597, 21.54], [3.887, 0.264, 19.88], [8.269, 9.528, 13.976], [3.152, 9.369, 17.674], [6.662, 4.82, 23.73], [4.059, 2.723, 19.372], [0.382, 7.52, 22.01], [5.51, 9.861, 22.696], [2.902, 0.779, 18.236], [9.036, 10.29, 19.448], [7.424, 2.685, 21.796], [6.241, 6.106, 21.024], [6.438, 1.594, 18.992], [3.692, 5.547, 19.131], [2.002, 2.482, 21.631], [0.902, 8.204, 19.344], [2.754, 0.554, 21.458], [6.076, 7.889, 22.866], [0.764, 0.304, 14.682], [4.722, 8.712, 16.286], [4.565, 7.402, 14.654], [6.396, 0.274, 21.079], [4.636, 4.106, 21.733], [5.418, 9.995, 14.522], [3.524, 6.55, 23.258], [3.003, 4.19, 20.52], [1.174, 6.74, 17.245], [9.874, 0.612, 17.726], [8.559, 9.276, 22.157], [9.903, 0.81, 21.601], [9.79, 4.165, 16.103], [8.915, 2.406, 23.835], [4.15, 1.7, 16.746], [1.851, 5.645, 21.223], [4.471, 1.296, 22.282], [2.703, 7.476, 18.539], [7.146, 3.447, 16.929], [8.192, 0.934, 22.716], [6.768, 8.061, 15.879], [10.235, 9.304, 20.922], [8.317, 4.061, 22.931], [9.595, 2.512, 18.7], [1.273, 0.731, 19.604], [5.168, 8.531, 12.02], [2.474, 7.677, 22.014], [1.469, 9.609, 21.762], [5.493, 2.85, 17.837], [3.543, 8.631, 13.486], [4.682, 2.323, 12.54], [6.715, 9.447, 12.719], [5.408, 6.024, 10.699], [3.069, 0.897, 11.489], [5.548, 5.115, 12.534], [0.279, 5.946, 15.571], [6.2, 4.317, 19.131], [5.892, 10.113, 17.22], [4.601, 7.245, 17.576], [8.324, 7.531, 10.749], [4.68, 1.603, 14.62], [8.863, 1.356, 16.08], [1.391, 1.538, 12.288], [8.121, 4.415, 18.366], [8.316, 9.701, 17.324], [3.181, 0.361, 13.621], [5.428, 5.659, 14.412]]}, "run_times": ["melt and quench of 2 cells with the learned potential PET-MAD, 64 runs (161 atoms): 1,972 to 5,791 s each on 4 vCPUs (AMD EPYC, Intel Xeon).", "r²SCAN relaxation, 128 runs (161 atoms): 85 to 767 s each on 16 vCPUs (AMD EPYC, Intel Xeon).", "HSE06 single point, 4 runs (161 atoms): 411 to 1,130 s each on 16 vCPUs (AMD EPYC, Intel Xeon)."]}